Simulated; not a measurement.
{"formula": "Bi2MnTe4", "space_group": "R-3m", "property": "relaxed structure and ground state", "method": {"name": "HSEsol", "program": "dft", "in_general": "The crystal is relaxed with density functional theory in a plane-wave PAW code, using HSEsol, a hybrid of PBEsol with a quarter of exact exchange at short range, with spin. DFT starts from a learned potential's guess (PET-MAD or PET-OMat) where that lies near the starting structure, and from the starting structure too where the guess goes far. A few collinear magnetic orders are tried wherever a moment survives, and the relaxation keeps the starting symmetry unless such an order lowers it. All this is at 0 K, for perfectly ordered crystals, without zero-point energy, spin–orbit coupling, a Hubbard U or long-range dispersion forces. Here r²SCAN relaxes each crystal first and searches its magnetic orders. HSEsol then relaxes it again on a coarser k-mesh, and its energy is corrected to the usual mesh by the change that r²SCAN shows between the two. In HSE06, where we tested it, that leaves an error of about 2 meV per atom in an insulator, and up to 20 in a metal. Where both functionals give a crystal no moments and a gap of over 0.15 eV, and r²SCAN shows that the coarser mesh displaces its structure, that is corrected in the same way.", "caveats": ["Spin–orbit coupling, which is left out, may narrow or close this gap. In our tests on 266 insulators with bismuth, pooled over methods from PBE and r²SCAN to hybrids and G₀W₀, it took 0.45 eV off the gap in the median, and up to 1.7.", "HSEsol keeps HSE06's screening length, which HSE06's authors chose partly by its agreement with 13 solids' measured band gaps, and this crystal may have been among them."]}, "structure": {"cell": {"a": 4.293, "c": 40.991}, "sites": [["Bi", "6c", 0, 0, 0.4223], ["Mn", "3a", 0, 0, 0], ["Te", "6c", 0, 0, 0.1306], ["Te", "6c", 0, 0, 0.2957]], "relaxed_in": "HSEsol", "starting_structure": "a measured one from the Crystallography Open Database", "before_relaxation": {"space_group": "R-3m", "cell": {"a": 4.334, "c": 40.91}, "sites": [["Bi", "6c", 0, 0, 0.4249], ["Mn", "3a", 0, 0, 0], ["Te", "6c", 0, 0, 0.1333], ["Te", "6c", 0, 0, 0.2944]]}}, "values": {"volume_Å3_per_atom": 31.15, "density_g_per_cm3": 7.49, "formation_energy_eV_per_atom": -0.37, "band_gap_eV": 1.05, "least_direct_gap_eV": 1.08, "magnetic_order": "antiferromagnetic", "net_spin_moment_μB_per_formula_unit": 0.0, "largest_atomic_spin_moment_μB": 4.56}, "measured": ["Measured at an unlisted temperature: a = 4.334 Å and c = 40.910 Å (Lee et al., CrystEngComm, 2013; COD 7210230). The relaxed volume is 1.7% smaller. In the measured cell, the relaxed fractional coordinates put every atom within 0.11 Å of its measured place."], "notes_on_the_results": {"notes": ["Relaxed Bi₂MnTe₄: space group R-3m, 7 atoms in the primitive cell, 31.15 Å³ per atom, 7.49 g/cm³", "Neighbours: Bi has 6 Te (3 at 3.01 and 3 at 3.25 Å) [BiTe₆ octahedron, angles 83 to 93°]. Mn has 6 Te at 2.92 Å [MnTe₆ octahedron, angles 85 to 95°]. Te1 has 3 Bi at 3.01 Å. Te2 has 3 Mn at 2.92 Å and 3 Bi at 3.25 Å.", "The strongest bonds, judged by their lengths, form layers, and the shortest contact between those is Te–Te at 3.86 Å.", "DFT ends in this structure both from the starting structure and from a learned potential's guess. Those two relaxations were in r²SCAN, from whose result HSEsol went on.", "Formation energy: −0.370 eV per atom, from rhombohedral Bi (space group R-3m), antiferromagnetic δ-Mn (space group Im-3m, not its usual form) and trigonal Te (space group P3_121).", "Magnetism: undecided, since HSEsol can't rank its best parallel and opposed orders. The results here are for the one that is antiferromagnetic, with no net moment. Spins are parallel out to 12.88 Å, and opposed in all of the Mn–Mn pairs at 13.89 Å and in all at 14.54 Å. The spins form alternating (001) layers, 13.7 Å apart. The moments within atomic spheres, whose radii are about 0.4 of each atom's shortest bond and so grow with it, are Mn ±4.56, Te1 ±0.03 μB. r²SCAN searched the magnetic orders from six collinear starts, and its best with opposed spins was then relaxed in HSEsol, as were parallel spins. In HSEsol it lies 0.1 meV per Mn below them, which is too little to rank them. The order that can't be ranked against this one has a net moment. In r²SCAN itself, the best order with opposed spins lies 1.2 meV per Mn below parallel spins.", "r²SCAN had relaxed the crystal to 33.16 Å³ per atom.", "Band gap (HSEsol): 1.05 eV, indirect. The least direct gap is 1.08 eV. That is in the zone of the magnetic cell, which is twice as large as the crystal's primitive cell and folds its bands. Spin–orbit coupling, which is left out, may narrow or close this gap. In our tests on 266 insulators with bismuth, pooled over methods from PBE and r²SCAN to hybrids and G₀W₀, it took 0.45 eV off the gap in the median, and up to 1.7. On this structure r²SCAN's gap is 0.89 eV, and its least direct gap is 0.99 eV."]}, "run_times": {"this_calculation": ["r²SCAN single point, 13 runs (spin-polarised): from 15 s (7 atoms, 64 k-points, light settings) to 52 s (7 atoms, 196 k-points) on 4 vCPUs, summing to 6.3 min.", "r²SCAN single point, 4 runs (spin-polarised): from 9 s (14 atoms, 100 k-points) to 41 s (28 atoms, 64 k-points, light settings) on 16 vCPUs (AMD EPYC), summing to 79 s.", "r²SCAN relaxation, 2 runs (7 atoms, 49 k-points, spin-polarised): 1.8 min (6 steps) and 2.2 min (12 steps) on 4 vCPUs (Intel Xeon).", "r²SCAN relaxation, 3 runs (spin-polarised): from 28 s (7 atoms, 200 k-points, 7 steps) to 43 s (14 atoms, 100 k-points, 6 steps) on 16 vCPUs (AMD EPYC), summing to 1.8 min.", "HSEsol single point, 5 runs (spin-polarised): from 53 s (7 atoms, 50 k-points) to 3.8 min (14 atoms, 25 k-points) on 16 vCPUs, summing to 10 min.", "PBEsol+U single point, 3 runs (16 k-points, spin-polarised): from 8 s (7 atoms) to 18 s (14 atoms) on 4 vCPUs (Intel Xeon), summing to 42 s.", "HSEsol relaxation, 2 runs (spin-polarised, 7 steps): 6.7 min (7 atoms, 50 k-points) and 25 min (14 atoms, 25 k-points) on 16 vCPUs (AMD EPYC).", "r²SCAN single point with band energies, 3 runs (14 atoms, 100 k-points, spin-polarised): from 13 s (bands at 6 k-points) to 38 s (bands at 58 k-points) on 16 vCPUs (AMD EPYC), summing to 73 s.", "HSEsol single point with band energies (14 atoms, 25 k-points, bands at 5 k-points, spin-polarised): 9.1 min on 16 vCPUs (Intel Xeon).", "Together these used 16 vCPU-hours."]}}